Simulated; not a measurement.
{"formula": "MgNbZnIn", "space_group": "Pmmm", "property": "orbital make-up of the electronic states", "method": {"name": "r²SCAN, with Löwdin's projections of the states", "program": "our DFT code", "known_error": "In our tests on 61 crystals, our DFT code and VASP agreed within 0.05 eV on a centre and 1 point on a share nine times in ten, but another choice of orbitals often changes a share by 10 to 60% of itself, and typically moves a centre by 0.1 eV, or by 0.3 for an early metal's d and 0.7 for a metal's p."}, "notes": ["Our DFT code projects the states on free atoms' orbitals, made orthogonal by Löwdin's method, and our own script averages over energy, so counts and shares are approximate.", "A shell's centre is the mean energy of the middle 80% of its filled states, over all its element's atoms, and its marks are the means around their 10% and 90% points. Its count includes its share of the bonds, so a formally empty shell has one too.", "In our tests against measurement (in arXiv:1505.05245 and arXiv:2007.11150), r²SCAN put the d states of Zn and Cd 1.6 to 3.2 eV too high.", "Energies are from the Fermi level, and states are counted down to −17 eV. A shell may have gaps between its marks, so its centre is a mean and needn't be a level. Weight in a distant band can pull a mark far out, and the centre too.", "Densities of states are of both spins, and are converged to about 5%, except beside narrow peaks and in dips. Those at the Fermi level are averaged over about 0.1 eV, so beside a steep edge they take in its tail.", "The rest of the states lies in shells that aren't named, such as most elements' outer s, or in no orbital, as between the atoms. Most metals' empty p shells aren't projected on, so their neighbours' counts and shares take in part of that weight.", "These states are calculated without spin–orbit coupling, which would split In 5p."], "structure": {"cell": {"a": 4.084, "b": 4.179, "c": 4.209}, "sites": [["Mg", "1a", 0, 0, 0], ["Nb", "1g", 0, 0.5, 0.5], ["Zn", "1f", 0.5, 0.5, 0], ["In", "1d", 0.5, 0, 0.5]], "relaxed_in": "r²SCAN", "starting_structure": "a calculated one from the Alexandria database"}, "values": {"filled_shells": {"Nb 4d": {"electrons_per_atom": 5.0, "centre_eV": -1.8, "lower_mark_eV": -4.7, "upper_mark_eV": -0.5}, "Zn 3d": {"electrons_per_atom": 10.0, "centre_eV": -7.45, "lower_mark_eV": -7.6, "upper_mark_eV": -7.3}, "In 5s": {"electrons_per_atom": 1.3, "centre_eV": -6.5, "lower_mark_eV": -8.6, "upper_mark_eV": -3.4}, "In 5p": {"electrons_per_atom": 2.8, "centre_eV": -3.24, "lower_mark_eV": -6.6, "upper_mark_eV": -1.2}}, "states_at_the_fermi_level_per_eV_per_atom": 0.3, "mean_states_per_eV_per_atom_in_ranges_from_the_fermi_level": {"−1.5 to 0 eV": 0.5, "−0.3 to 0 eV": 0.34, "0 to 0.3 eV": 0.23, "0 to 1.5 eV": 0.58}, "shares_at_the_fermi_level_percent": {"Nb 4d": 77, "In 5p": 13, "Zn 3d": 1, "the rest": 9}, "states_at_the_fermi_level_per_eV_per_atom_of_its_element": {"Nb 4d": 0.92, "Zn 3d": 0.009, "In 5s": 0.003, "In 5p": 0.16}}, "ground_state": {"method": "r²SCAN", "program": "our DFT code", "energy_above_hull_meV_per_atom": 71, "magnetic_order": "none"}, "notes_on_the_results": {"notes": ["Within 1.5 eV of the Fermi level the density of states, per eV and atom and averaged over about 0.1 eV, is highest (1.10) at +1.35 eV. Within 1.5 eV of the Fermi level it is lowest (0.20) at +0.25 eV."]}, "run_times": {"this_property": ["Our DFT code, r²SCAN single point with density of states (4 atoms, 9×9×9 k-mesh, 16×16×16 k-mesh for the density of states): 23 s on 4 vCPUs (AMD EPYC)."]}}